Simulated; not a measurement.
{"conductor": "Ru (hcp)", "space_group": "P6_3/mmc (194)", "shape": "a free-standing (0001) film", "atoms_in_the_bare_cut's_repeat": "Ru5", "cover_on_the_upper_face": "O", "nominal_thickness_nm_at_r²SCAN's_lattice": 1.07, "series": ["The (0001) films of Ru (hcp), with O on the upper face", "Covers on the 1.07 nm (0001) film of Ru (hcp)"], "about": "The ballistic conductance counts the channels that are open along the current, with the atoms at rest. It's the most that this perfect periodic structure could pass, with ideal contacts, and isn't a resistivity: a real line conducts far less once it's longer than a mean free path, and roughness can scatter its surface's states most.", "method": "Plane-wave PAW DFT in VASP, in r²SCAN, PBEsol and RPBE, at 450 eV, with the datasets O and Ru_pv, about 13 Å of vacuum and no dipole correction. The structure is r²SCAN's, and in PBEsol and RPBE it's scaled evenly to that method's own bulk volume, without being relaxed again. The self-consistent run, which gives the work function, has a Gaussian smearing of 0.06 eV, and k-points that span 60 Å or more. In its fixed potential we took the bands and their slopes at 1482 k-points in r²SCAN, on a mesh that is 3 times as fine near the Fermi level. Our own script then continued each level linearly across its cell of that mesh, found the chemical potential at 300 K, and averaged the number of open channels over the electrons' energies. The bulk's values are calculated likewise, along the same direction. The nominal thickness is that of a layer that holds the conductor's atoms at the bulk's mean volume for an atom. The adsorption energy is over the bare film and half of a molecule of O2, at 0 K and with no zero-point energy, so a negative one binds. 1 fΩ m² is 10⁻¹⁵ Ω m², and one quantum is 77.5 µS.", "structure_found_by": "It's a flat cut through the crystal. It keeps r²SCAN's bulk lattice along its plane, in the shortest repeat. PBEsol relaxed all its atoms, both as cut and from a shaken start with no symmetry. The shaken one ended no lower, to within 4 meV, so r²SCAN then relaxed the other. Longer repeats and other packings weren't searched, so it needn't be the lowest form, and a real film might reconstruct or break up. One O atom in each 2 of those repeats was then set on the upper face at 6 places in turn, and the whole film was shaken and relaxed in PBEsol. Those ended up to 0.39 eV apart, and r²SCAN relaxed the lowest, in any symmetry that it nearly had and that cost it no energy. Other coverages, other orders and starts beneath the face weren't tried. The cover has one atom in every 2 repeats of the bare film, or 7.9 per nm². It's perfectly ordered, so it changes the bands but scatters nothing. Its atoms lie 2.7 Å apart, in rows that are 4.7 Å apart and run at 60° to [11-20] and 30° to [1-100]. r²SCAN's relaxation has 0.1 eV of smearing, and k-points that span 40 Å or more. With those it also tried a start with parallel moments and one with mixed signs. No moment of 0.1 μB stayed that lowers the cell by 3 meV, so the final runs start with no spin.", "tests": "Our sums gave free electrons' exact conductance within 1% in one, two and three dimensions, but they can miscount at a node or a small gap, usually upwards, unless the mesh there is very fine. Several metals' bulk conductances are within about 1% of those that a second code, our DFT code, gave by another method, and CoSi's and CuAl2's within 3%. A finer mesh moved most tested bulks' by at most about 1%. In seven films, of Cu, Ru, Mo, NiAl, MoP, CoSi and NbAs, a cutoff of 600 eV, 5 Å more vacuum, denser k-points or a finer mesh for the bands moved r²SCAN's conductance by at most 1.1%, its excess energy by 0.4% and its work function by 0.03 eV (0.7%). ", "lab_check": "The conductance hasn't been checked against measurements. The work functions missed our check, on 24 clean faces of ten elements, in films of 1.5 nm or more, against Derry, Kern and Worth's recommended values (as arXiv:1902.07811 quotes them). On average r²SCAN's were 0.28 eV (5.9%) off, PBEsol's 0.20 eV (4.2%) and RPBE's 0.41 eV (8.7%), mostly too low, where our mark was 5%. Their changes between faces were 38 to 43% off, against a mark of 35%, though about 89% had the right sign.", "results": {"r²SCAN": {"ballistic_conductance_along": {"[11-20]": {"in_quanta_of_2e2_over_h_per_nm_of_width": 16.8, "per_area_of_the_cross_section_per_fOhm_m2": 1.22, "the_bulk's_per_fOhm_m2": 1.46, "over_the_bulk's": 0.84, "over_the_bare_film's": 0.693, "quanta_with_the_chemical_potential_shifted_by_eV": {"-0.2": 16.3, "-0.1": 16.4, "+0.1": 18.4, "+0.2": 18.7}, "conductivity_over_the_bulk's_if_all_states_had_one_lifetime": 0.581}, "[1-100]": {"in_quanta_of_2e2_over_h_per_nm_of_width": 18.5, "per_area_of_the_cross_section_per_fOhm_m2": 1.35, "the_bulk's_per_fOhm_m2": 1.41, "over_the_bulk's": 0.958, "over_the_bare_film's": 0.776, "quanta_with_the_chemical_potential_shifted_by_eV": {"-0.2": 18.4, "-0.1": 18.4, "+0.1": 19.4, "+0.2": 20.1}, "conductivity_over_the_bulk's_if_all_states_had_one_lifetime": 0.666}}, "density_of_states_at_the_chemical_potential_per_eV_and_atom_of_the_conductor": 0.897, "the_bulk's_density_of_states": 0.771, "mean_of_the_two_faces'_work_functions_eV": 5.38, "adsorption_energy_eV_per_atom": -2.89}, "PBEsol": {"lengths_scaled_by": 0.9942, "ballistic_conductance_along": {"[11-20]": {"in_quanta_of_2e2_over_h_per_nm_of_width": 17.1, "per_area_of_the_cross_section_per_fOhm_m2": 1.25, "the_bulk's_per_fOhm_m2": 1.47, "over_the_bulk's": 0.851, "over_the_bare_film's": 0.691, "quanta_with_the_chemical_potential_shifted_by_eV": {"-0.2": 16.6, "-0.1": 16.7, "+0.1": 18.6, "+0.2": 18.9}, "conductivity_over_the_bulk's_if_all_states_had_one_lifetime": 0.587}, "[1-100]": {"in_quanta_of_2e2_over_h_per_nm_of_width": 18.7, "per_area_of_the_cross_section_per_fOhm_m2": 1.37, "the_bulk's_per_fOhm_m2": 1.42, "over_the_bulk's": 0.965, "over_the_bare_film's": 0.769, "quanta_with_the_chemical_potential_shifted_by_eV": {"-0.2": 18.6, "-0.1": 18.8, "+0.1": 19.5, "+0.2": 20.1}, "conductivity_over_the_bulk's_if_all_states_had_one_lifetime": 0.67}}, "density_of_states_at_the_chemical_potential_per_eV_and_atom_of_the_conductor": 0.932, "the_bulk's_density_of_states": 0.777, "mean_of_the_two_faces'_work_functions_eV": 5.42, "adsorption_energy_eV_per_atom": -2.97}, "RPBE": {"lengths_scaled_by": 1.0099, "ballistic_conductance_along": {"[11-20]": {"in_quanta_of_2e2_over_h_per_nm_of_width": 16.9, "per_area_of_the_cross_section_per_fOhm_m2": 1.22, "the_bulk's_per_fOhm_m2": 1.43, "over_the_bulk's": 0.847, "over_the_bare_film's": 0.699, "quanta_with_the_chemical_potential_shifted_by_eV": {"-0.2": 16.2, "-0.1": 16.4, "+0.1": 18.4, "+0.2": 18.8}, "conductivity_over_the_bulk's_if_all_states_had_one_lifetime": 0.583}, "[1-100]": {"in_quanta_of_2e2_over_h_per_nm_of_width": 18.5, "per_area_of_the_cross_section_per_fOhm_m2": 1.33, "the_bulk's_per_fOhm_m2": 1.38, "over_the_bulk's": 0.961, "over_the_bare_film's": 0.777, "quanta_with_the_chemical_potential_shifted_by_eV": {"-0.2": 18.2, "-0.1": 18.4, "+0.1": 19.4, "+0.2": 20.1}, "conductivity_over_the_bulk's_if_all_states_had_one_lifetime": 0.665}}, "density_of_states_at_the_chemical_potential_per_eV_and_atom_of_the_conductor": 1.01, "the_bulk's_density_of_states": 0.845, "mean_of_the_two_faces'_work_functions_eV": 5.18, "adsorption_energy_eV_per_atom": -2.42}}, "agreement_on_the_conductance_per_area": {"[11-20]": {"range_across_methods_as_percent_of_their_mean": 3, "it_is": "below the bulk's in every method"}, "[1-100]": {"range_across_methods_as_percent_of_their_mean": 3, "it_is": "below the bulk's in every method"}}, "inside_the_film": {"about": "In r²SCAN. The shares of the conductance along [11-20] weigh each state by its projections on the atoms' spheres, which favour d orbitals.", "layers": 5, "spacings_of_the_top_layers_in_the_bulk_and_here_A": [[2.132, 2.115], [2.132, 2.162], [2.132, 2.139]], "the_cover": {"atoms_per_nm2": 7.9, "height_over_the_conductor's_highest_atom_A": 1.16, "bonds_within_1.25_times_its_shortest_A": {"Ru": [1.98, 2.0, 2.0]}, "percent_of_the_conductance": 1.3}, "percent_of_the_conductance_by_layer_from_the_top": [["Ru2", 22.3], ["Ru2", 18.7], ["Ru2", 16.8], ["Ru2", 16.9], ["Ru2", 24.0]]}, "structure_in_r²SCAN": {"repeat_A": [[4.063, 2.3458, 0.0], [-1.3543, 2.3458, 0.0]], "currents'_directions": {"[11-20]": [1.0, 0.0, 0.0], "[1-100]": [0.0, -1.0, 0.0]}, "atoms_A": [["Ru", 1.346, 0.811, 7.536], ["Ru", 2.691, 1.587, 9.576], ["Ru", 1.339, 0.807, 11.706], ["Ru", 2.706, 1.596, 13.877], ["Ru", 1.289, 0.778, 15.973], ["Ru", 2.667, 3.137, 7.541], ["Ru", 4.032, 3.925, 9.6], ["Ru", 2.689, 3.15, 11.748], ["Ru", 4.036, 3.928, 13.901], ["Ru", 2.736, 3.177, 16.035], ["O", 2.634, 1.554, 17.199]]}, "run_times": ["r²SCAN relaxation of a bulk crystal, in VASP, 2 runs (2 atoms): 24 to 67 s each on 16 vCPUs (AMD EPYC).", "r²SCAN bands of a bulk crystal, in VASP (2 atoms): 178 s on 16 vCPUs (AMD EPYC).", "PBEsol relaxation of a bulk crystal, in VASP, 2 runs (2 atoms): 9 to 29 s each on 16 vCPUs (AMD EPYC).", "PBEsol bands of a bulk crystal, in VASP (2 atoms): 74 s on 16 vCPUs (AMD EPYC).", "RPBE relaxation of a bulk crystal, in VASP, 2 runs (2 atoms): 18 to 44 s each on 16 vCPUs (AMD EPYC, Intel Xeon).", "RPBE bands of a bulk crystal, in VASP (2 atoms): 67 s on 16 vCPUs (AMD EPYC).", "PBEsol relaxation of a film, in VASP, 9 runs (5 to 11 atoms): 49 to 1,818 s each on 16 vCPUs (AMD EPYC, Intel Xeon).", "r²SCAN relaxation of a film, in VASP, 2 runs (5 to 11 atoms): 162 to 696 s each on 16 vCPUs (AMD EPYC).", "r²SCAN single point of a film, in VASP, 5 runs (5 to 11 atoms): 166 to 908 s each on 16 vCPUs (AMD EPYC, Intel Xeon).", "r²SCAN bands of a film, in VASP, 2 runs (5 to 11 atoms): 1,468 to 8,665 s each on 16 vCPUs (AMD EPYC).", "r²SCAN single point of a bulk crystal, in VASP (2 atoms): 41 s on 16 vCPUs (AMD EPYC).", "PBEsol bands of a film, in VASP, 2 runs (5 to 11 atoms): 755 to 8,877 s each on 16 vCPUs (AMD EPYC, Intel Xeon).", "PBEsol single point of a bulk crystal, in VASP (2 atoms): 17 s on 16 vCPUs (AMD EPYC).", "RPBE bands of a film, in VASP, 2 runs (5 to 11 atoms): 357 to 5,266 s each on 16 vCPUs (AMD EPYC).", "RPBE single point of a bulk crystal, in VASP (2 atoms): 25 s on 16 vCPUs (Intel Xeon).", "PBEsol relaxation of a film, in VASP, which ended unfinished (11 atoms): 2,115 s on 16 vCPUs (Intel Xeon).", "r²SCAN relaxation of a molecule, in VASP, 2 runs (2 atoms): 24 to 63 s each on 16 vCPUs (AMD EPYC).", "r²SCAN single point of a molecule, in VASP (2 atoms): 34 s on 16 vCPUs (AMD EPYC).", "PBEsol single point of a film, in VASP (5 atoms): 108 s on 16 vCPUs (Intel Xeon).", "PBEsol relaxation of a molecule, in VASP, 2 runs (2 atoms): 14 to 30 s each on 16 vCPUs (AMD EPYC).", "PBEsol single point of a molecule, in VASP (2 atoms): 14 s on 16 vCPUs (AMD EPYC).", "RPBE single point of a film, in VASP (5 atoms): 197 s on 16 vCPUs (Intel Xeon).", "RPBE relaxation of a molecule, in VASP, 2 runs (2 atoms): 17 to 28 s each on 16 vCPUs (AMD EPYC).", "RPBE single point of a molecule, in VASP (2 atoms): 13 s on 16 vCPUs (AMD EPYC)."]}